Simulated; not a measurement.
{"material": "P3₁21 IrGe₄(10-10) on P6/mmm NdGa₂(10-11)", "family": "joints between two conductors", "design": {"substrate": "NdGa2", "film": "IrGe4", "fit": 1}, "method": "One abrupt interface between two stoichiometric slabs in vacuum, at 0 K, with the film strained to the substrate. Indices are on the axes of each space group's standard setting. Each crystal was relaxed beforehand in r²SCAN+rVV10 in VASP. The learned potential PET-MAD ranked its faces and endings, and with D3 chose the arrangement, and but for magnetic metals and some other magnets set the film's thinning and inner displacements and each slab's far face, which DFT holds as they are. r²SCAN+rVV10 in our DFT code (PAW, 480 eV, dipole correction) relaxed up to 6 Å on each side of the interface, and the same atoms of each slab alone, for up to three pairs of endings. The values are those of the pair with the highest work of separation less the cost of its two cuts, which is the potential's less what the bare slabs gain in DFT.", "check_against_measurements": {"summary": "The works were compared with published values for 30 pairs. The 6 pairs of solid elements, whose values rest on estimated surface energies, were 0.27 J/m² off (root mean square), but the 24 of a metal on a carbide, nitride or boride, mostly measured as liquid drops and then raised by 28% (the median by which the solid metals' calculated surface energies exceed their liquids' measured surface tensions), were 1.3 J/m² too high on average, and their differences hardly beat predicting none (1.15 against 1.26 J/m²). The work functions of 41 faces, nearly all of elements, were 0.31 eV off, and 0.11 eV too low on average. Works between other compounds, and the distance, are unchecked. About a fifth of the library was added after this comparison: most of its magnets, ordered alloys and semimetals, every crystal of over 24 atoms, and those with Pr, Nd or a noble gas.", "properties": {"work of separation": {"bar": "missed, with an error in a change of 1.18 J/m², against a bar of 0.45 and 1.44 for predicting no change", "least_change_taken_as_resolved": "1.45 J/m²"}, "contact potential": {"bar": "missed, with an error in a change of 0.41 eV, against a bar of 0.30 and 0.82 for predicting no change", "least_change_taken_as_resolved": "0.45 eV"}}}, "warnings": ["The 4f electrons of Nd are held in the core, as for a trivalent atom, by pslibrary's PAW files with an added f projector that was set by agreement with VASP.", "Nothing tests how far the two crystals would react in time, or whether this interface could be grown. Other faces, endings or oxygen contents can give very different values."], "caution": "Some of these results are doubtful; see the notes after them.", "substrate": {"formula": "NdGa2", "space_group": "P6/mmm", "lattice_lengths_A": [4.232, 4.232, 4.293], "face": "(10-11)", "cells_in_the_ending": 1, "outer_planes_before_relaxing": "Ga, Nd at 0.5 Å, Ga at 0.9 Å, Ga at 2.8 Å", "on_the_relaxed_bare_face": "each element's outermost atom lies at a depth of 0.0 Å for Ga and 0.3 Å for Nd", "bare_work_function_eV": 3.94}, "film": {"formula": "IrGe4", "space_group": "P3_121", "lattice_lengths_A": [6.206, 6.206, 7.779], "face": "(10-10)", "cells_in_the_ending": 1, "outer_planes_before_relaxing": "IrGe, Ge at 0.7 Å, Ge₂ at 1.3 Å, Ge at 1.9 Å (the cut goes through a plane of IrGe₂, and leaves it partly filled, with IrGe)", "on_the_relaxed_bare_face": "each element's outermost atom lies at a depth of 0.0 Å for Ge and 0.4 Å for Ir", "note": "The lattice lengths are the unstrained crystal's, and the bare levels the strained film's.", "bare_work_function_eV": 4.67}, "fit": "2 cells of IrGe₄(10-10) on 4 of NdGa₂(10-11), with [1-210] along [2-1-1-3], in 95.5 Å² and 150 atoms; the film is strained by +1.9% and −2.9% in the plane and +0.6% along its normal", "values": {"work_of_separation_J_per_m2": 2.01, "shortest_distance_across_A": 2.52, "contact_potential_eV": 0.73}, "standard_errors": {}, "definitions": {"work_of_separation_J_per_m2": "The energy to part the interface into two relaxed slabs, with the film still strained.", "shortest_distance_across_A": "The shortest distance between an atom of the substrate and one of the film.", "contact_potential_eV": "The film's work function less the substrate's, on the bare faces that join."}, "search": ["the learned potential PET-MAD, with D3's dispersion, relaxed 48 placings of 3 pairs of endings, and has a work of separation of 2.11 J/m² for this one", "NdGa₂ ends, before relaxing and in one cell of its face, in Ga, Nd at 0.5 Å, Ga at 0.9 Å, Ga at 2.8 Å", "IrGe₄ ends, before relaxing and in one cell of its face, in IrGe, Ge at 0.7 Å, Ge₂ at 1.3 Å, Ge at 1.9 Å (the cut goes through a plane of IrGe₂, and leaves it partly filled, with IrGe)", "IrGe₄ is chiral, and the search may have laid it in either hand", "the potential has no spin, and was given La in place of Nd"], "other_endings": ["in the same DFT with IrGe₄ ending in Ge, Ge at 0.8 Å, IrGe₂ at 1.2 Å, Ge at 1.6 Å (the cut goes through a plane of Ge₂, and leaves it partly filled, with Ge), which ranks 0.27 J/m² behind: contact potential +0.60 eV and work of separation 1.73 J/m², with a bare work function of 4.54 eV for IrGe₄ and Ge–Ga nearest across (its joined cell's furthest atom, of Ge, moved 0.97 Å; less sure, for a rearranged bare slab)", "in the same DFT with IrGe₄ ending in Ge, Ge at 0.7 Å, IrGe at 1.2 Å, Ge at 1.6 Å (the cut goes through a plane of Ge₂, and leaves it partly filled, with Ge), which ranks 0.28 J/m² behind: contact potential +0.55 eV and work of separation 1.81 J/m², with a bare work function of 4.49 eV for IrGe₄ and Ge–Ga nearest across (its joined cell's furthest atom, of Ge, moved 0.69 Å)"], "bonding": "shortest distance across 2.52 Å (Ge–Ga, the film's atom first); contacts within 1.17 times their covalent radii and 0.7 Å of both atoms' shortest: Ge–Ga 8.4 per nm² at 2.52–2.81 Å, Ir–Ga 3.1 per nm² at 2.60–2.80 Å, Ir–Nd 3.1 per nm² at 2.88–3.60 Å, Ge–Nd 8.4 per nm² at 2.98–3.37 Å", "structure": {"cell_A": [[2.116, 5.644, 0.0], [-14.812, 5.644, 0.0], [0.0, 0.0, 43.2]], "symbols": "Ga Nd Ga Ga Nd Ga Ga Nd Ga Ga Nd Ga Ga Nd Ga Ga Nd Ga Ga Nd Ga Ga Nd Ga Ga Nd Ga Ga Nd Ga Ga Nd Ga Ga Nd Ga Ga Nd Ga Ga Nd Ga Ga Nd Ga Ga Nd Ga Ga Nd Ga Ga Nd Ga Ga Nd Ga Ga Nd Ga Ge Ge Ir Ge Ge Ge Ge Ge Ir Ge Ge Ge Ge Ir Ge Ge Ge Ir Ge Ge Ge Ge Ge Ir Ge Ge Ge Ge Ir Ge Ge Ge Ir Ge Ge Ge Ge Ge Ir Ge Ge Ge Ge Ir Ge Ge Ge Ir Ge Ge Ge Ge Ge Ir Ge Ge Ge Ge Ir Ge Ge Ge Ir Ge Ge Ge Ge Ge Ir Ge Ge Ge Ge Ir Ge Ge Ge Ir Ge Ge Ge Ge Ge Ir Ge Ge Ge Ge Ir Ge", "substrate_atoms": 60, "positions_from_the_learned_potential_A": [[-8.47, 9.48, 7.13], [-10.58, 7.32, 7.35], [-12.7, 4.88, 7.85], [-8.47, 6.66, 9.65], [-10.57, 4.21, 10.33], [-10.59, 7.41, 10.68], [-10.58, 8.95, 12.63], [-8.46, 6.53, 13.09], [-10.58, 4.1, 13.56], [-10.57, 5.73, 15.45], [-10.58, 8.84, 16.05], [-8.5, 6.35, 16.66], [-8.45, 8.1, 18.64], [-10.63, 5.76, 19.19], [-10.68, 9.09, 19.33], [-6.35, 3.84, 7.13], [-6.35, 7.32, 7.35], [-8.47, 4.88, 7.85], [-4.24, 6.66, 9.65], [-6.34, 4.21, 10.33], [-6.35, 7.41, 10.68], [-8.46, 3.31, 12.63], [-4.23, 6.53, 13.09], [-6.35, 4.1, 13.56], [-6.37, 5.71, 15.46], [-6.38, 8.86, 15.92], [-4.17, 6.54, 16.31], [-6.27, 2.58, 18.23], [-6.12, 5.87, 18.66], [-8.34, 3.76, 18.9], [-12.7, 9.48, 7.13], [-0.0, 1.67, 7.35], [-0.01, 4.88, 7.85], [-12.7, 6.66, 9.65], [-12.69, 9.85, 10.33], [-0.01, 1.76, 10.68], [-0.0, 3.31, 12.63], [-12.7, 6.53, 13.09], [-12.7, 9.75, 13.56], [-14.79, 5.69, 15.42], [-0.0, 3.25, 15.91], [-12.68, 6.38, 16.5], [-12.76, 7.99, 18.42], [1.99, 5.61, 18.59], [-0.1, 3.32, 18.99], [-2.12, 3.84, 7.13], [-4.24, 1.67, 7.35], [-4.24, 4.88, 7.85], [-2.12, 1.02, 9.65], [-2.11, 4.21, 10.33], [-4.24, 1.76, 10.68], [-4.23, 3.31, 12.63], [-2.12, 0.88, 13.09], [-2.12, 4.1, 13.56], [-2.11, 5.66, 15.45], [-4.21, 3.28, 15.97], [-2.14, 0.91, 16.25], [-2.21, 2.41, 18.21], [-2.06, 5.76, 19.42], [-4.17, 3.48, 19.2], [-2.85, 4.78, 36.07], [-4.13, 1.6, 35.96], [-1.98, 2.65, 35.16], [-4.44, 7.95, 35.5], [-5.03, 5.54, 35.22], [0.56, 5.88, 35.18], [0.18, 2.05, 34.09], [-1.33, 4.72, 33.9], [-3.2, 6.44, 33.58], [-3.4, 2.34, 33.24], [-4.96, 8.08, 32.79], [-4.38, 4.55, 32.52], [0.24, 4.29, 31.99], [0.67, 1.82, 31.59], [-1.85, 1.54, 31.35], [-2.78, 6.48, 31.1], [-2.79, 3.85, 30.31], [-0.79, 5.41, 29.92], [-5.02, 5.51, 29.91], [-5.99, 2.86, 29.92], [-0.31, 2.91, 29.5], [1.4, 4.94, 28.71], [-2.58, 1.79, 28.47], [-4.28, 3.68, 28.21], [-2.27, 5.18, 27.84], [-6.08, 5.23, 27.34], [-3.29, 7.39, 27.07], [-0.9, 1.44, 26.58], [1.72, 4.62, 26.22], [-0.8, 4.35, 25.91], [-3.86, 3.66, 25.66], [-1.74, 6.66, 24.89], [-1.88, 2.6, 24.48], [-6.11, 2.65, 24.35], [-4.92, 5.7, 24.47], [0.72, 5.74, 24.07], [0.31, 2.03, 23.32], [-1.54, 4.58, 22.94], [-3.16, 6.45, 22.79], [-3.4, 2.43, 22.3], [-3.96, 7.79, 20.86], [-4.49, 4.7, 21.48], [0.44, 4.35, 21.23], [-14.05, 7.48, 20.94], [-1.7, 1.57, 20.64], [-10.26, 7.6, 36.07], [-11.54, 4.42, 35.96], [-9.39, 5.47, 35.16], [-11.85, 10.77, 35.5], [-12.44, 8.36, 35.22], [-6.85, 8.7, 35.18], [-7.22, 4.87, 34.09], [-8.74, 7.54, 33.9], [-10.61, 9.27, 33.58], [-10.81, 5.16, 33.24], [-12.37, 10.9, 32.79], [-11.79, 7.37, 32.52], [-7.17, 7.12, 31.99], [-6.74, 4.64, 31.59], [-9.25, 4.36, 31.35], [-10.19, 9.3, 31.1], [-10.19, 6.67, 30.31], [-8.2, 8.23, 29.92], [-12.42, 8.33, 29.91], [-13.39, 5.68, 29.92], [-7.71, 5.73, 29.5], [-6.01, 7.76, 28.71], [-9.99, 4.61, 28.47], [-11.68, 6.5, 28.21], [-9.68, 8.0, 27.84], [-13.49, 8.05, 27.34], [-10.69, 10.21, 27.07], [-8.31, 4.26, 26.58], [-5.68, 7.44, 26.22], [-8.19, 7.18, 25.91], [-11.29, 6.44, 25.71], [-9.14, 9.44, 24.98], [-9.3, 5.39, 24.57], [-13.56, 5.5, 24.47], [-12.45, 8.44, 24.56], [-6.67, 8.54, 24.13], [-7.08, 4.95, 23.42], [-9.54, 7.1, 22.8], [-10.68, 9.28, 23.04], [-10.79, 4.87, 22.35], [-11.76, 10.68, 21.36], [-11.69, 7.74, 21.33], [-7.98, 6.75, 20.9], [-6.98, 4.42, 21.04], [-6.93, 8.89, 21.54]], "relaxed_positions_A": [[-8.47, 9.48, 7.13], [-10.58, 7.32, 7.35], [-12.7, 4.88, 7.85], [-8.47, 6.66, 9.65], [-10.57, 4.21, 10.33], [-10.59, 7.41, 10.68], [-10.58, 8.95, 12.63], [-8.46, 6.53, 13.09], [-10.58, 4.1, 13.56], [-10.58, 5.7, 15.43], [-10.63, 8.87, 15.96], [-8.49, 6.44, 16.49], [-8.44, 8.14, 18.43], [-10.66, 5.81, 18.95], [-10.67, 9.1, 19.15], [-6.35, 3.84, 7.13], [-6.35, 7.32, 7.35], [-8.47, 4.88, 7.85], [-4.24, 6.66, 9.65], [-6.34, 4.21, 10.33], [-6.35, 7.41, 10.68], [-8.46, 3.31, 12.63], [-4.23, 6.53, 13.09], [-6.35, 4.1, 13.56], [-6.35, 5.76, 15.36], [-6.34, 8.89, 15.86], [-4.18, 6.57, 16.25], [-6.25, 2.56, 18.2], [-6.14, 5.91, 18.51], [-8.35, 3.81, 18.79], [-12.7, 9.48, 7.13], [-0.0, 1.67, 7.35], [-0.01, 4.88, 7.85], [-12.7, 6.66, 9.65], [-12.69, 9.85, 10.33], [-0.01, 1.76, 10.68], [0.0, 3.31, 12.63], [-12.7, 6.53, 13.09], [-12.7, 9.75, 13.56], [-14.82, 5.72, 15.35], [-0.01, 3.24, 15.81], [-12.7, 6.4, 16.37], [-12.78, 8.01, 18.24], [1.98, 5.64, 18.49], [-0.11, 3.39, 18.84], [-2.12, 3.84, 7.13], [-4.24, 1.67, 7.35], [-4.24, 4.88, 7.85], [-2.12, 1.02, 9.65], [-2.11, 4.21, 10.33], [-4.24, 1.76, 10.68], [-4.23, 3.31, 12.63], [-2.12, 0.88, 13.09], [-2.12, 4.1, 13.56], [-2.12, 5.71, 15.36], [-4.24, 3.29, 15.85], [-2.16, 0.82, 16.27], [-2.22, 2.49, 18.04], [-2.01, 5.84, 19.22], [-4.16, 3.68, 18.95], [-2.82, 4.89, 35.9], [-4.1, 1.7, 35.79], [-1.95, 2.75, 34.99], [-4.42, 8.05, 35.32], [-5.01, 5.64, 35.05], [0.59, 5.98, 35.0], [0.21, 2.16, 33.92], [-1.3, 4.82, 33.72], [-3.18, 6.55, 33.41], [-3.38, 2.44, 33.06], [-4.93, 8.18, 32.62], [-4.36, 4.65, 32.35], [0.27, 4.4, 31.82], [0.7, 1.92, 31.42], [-1.82, 1.64, 31.17], [-2.76, 6.58, 30.92], [-2.76, 3.95, 30.14], [-0.76, 5.51, 29.74], [-4.99, 5.62, 29.74], [-5.96, 2.96, 29.74], [-0.28, 3.01, 29.33], [1.43, 5.04, 28.54], [-2.56, 1.89, 28.3], [-4.25, 3.78, 28.03], [-2.24, 5.28, 27.66], [-6.05, 5.34, 27.16], [-3.26, 7.49, 26.9], [-0.87, 1.54, 26.41], [1.75, 4.72, 26.04], [-0.77, 4.45, 25.75], [-3.83, 3.77, 25.49], [-1.69, 6.75, 24.67], [-1.84, 2.71, 24.28], [-6.06, 2.72, 24.18], [-4.88, 5.79, 24.32], [0.75, 5.85, 23.91], [0.37, 2.11, 23.13], [-1.47, 4.69, 22.76], [-3.15, 6.51, 22.57], [-3.36, 2.5, 22.15], [-4.14, 7.77, 20.76], [-4.46, 4.71, 21.35], [0.47, 4.38, 21.09], [-13.99, 7.52, 20.72], [-1.68, 1.7, 20.44], [-10.23, 7.71, 35.9], [-11.51, 4.52, 35.79], [-9.36, 5.57, 34.99], [-11.82, 10.88, 35.32], [-12.41, 8.46, 35.05], [-6.82, 8.8, 35.0], [-7.2, 4.98, 33.92], [-8.71, 7.65, 33.72], [-10.58, 9.37, 33.41], [-10.78, 5.27, 33.06], [-12.34, 11.0, 32.62], [-11.76, 7.47, 32.35], [-7.14, 7.22, 31.82], [-6.71, 4.74, 31.42], [-9.23, 4.46, 31.17], [-10.16, 9.41, 30.92], [-10.17, 6.77, 30.14], [-8.17, 8.33, 29.74], [-12.4, 8.44, 29.74], [-13.36, 5.78, 29.74], [-7.69, 5.83, 29.33], [-5.98, 7.86, 28.54], [-9.96, 4.72, 28.3], [-11.65, 6.61, 28.03], [-9.65, 8.11, 27.66], [-13.46, 8.16, 27.16], [-10.67, 10.31, 26.9], [-8.28, 4.36, 26.41], [-5.65, 7.54, 26.04], [-8.18, 7.3, 25.72], [-11.25, 6.53, 25.55], [-9.09, 9.53, 24.77], [-9.25, 5.5, 24.38], [-13.51, 5.6, 24.3], [-12.41, 8.57, 24.38], [-6.59, 8.68, 23.98], [-7.02, 5.04, 23.23], [-9.5, 7.18, 22.6], [-10.65, 9.37, 22.83], [-10.71, 4.94, 22.2], [-11.79, 10.79, 21.23], [-11.66, 7.79, 21.2], [-7.96, 6.8, 20.69], [-6.93, 4.46, 20.86], [-6.87, 8.89, 21.46]], "largest_force_eV_per_A": 0.019}, "notes_on_the_results": {"warnings": ["The joined cell has rearranged, moving an atom of Ge in IrGe₄ by 1.6 Å, and another search could end elsewhere."]}, "run_times": ["structure search with the learned potential PET-MAD and D3 (150 atoms): 400 s on 16 vCPUs (AMD EPYC).", "r²SCAN+rVV10 relaxation of a slab in our DFT code, 7 runs (60 to 150 atoms): 138 to 2,029 s each on 16 vCPUs (AMD EPYC).", "r²SCAN+rVV10 single point of a slab in our DFT code, 3 runs (150 atoms): 193 to 350 s each on 60 vCPUs (AMD EPYC).", "r²SCAN+rVV10 single point of a slab in our DFT code, 4 runs (60 to 90 atoms): 60 to 138 s each on 16 vCPUs (AMD EPYC, Intel Xeon)."]}